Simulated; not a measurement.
{"formula": "AgNpBr4", "space_group": "P2/m", "property": "refractive index and optical absorption", "method": {"name": "r²SCAN+rVV10 by independent particles, moved to HSE06's gap, without excitons, local fields, phonons or spin–orbit coupling", "program": "dft", "known_error": "We have no test on magnets, and in our tests on 54 other crystals with direct gaps over 1.2 eV, it missed the refractive index measured below the gap by 3% on average."}, "notes": ["Spin–orbit coupling, which is left out, splits a partly filled f shell, and may change the gap and this spectrum markedly.", "The onsets share the error of HSE06's gap. We have no test on such magnets, and in our tests on four magnetic dioxides of actinides HSE06 missed the measured gap by 0.3 eV on average.", "Coordinates of k are in the reciprocal axes of the conventional cell.", "The remaining notes are on the crystal's structure and ground state.", "A partly filled 5f shell has several states in r²SCAN, and a calculation can end in one that is up to 0.1 eV per atom above the lowest, with another gap and another ranking of the magnetic orders.", "The ground state's moments on neptunium are the spins alone, without the orbital moments that spin–orbit coupling brings. The real moments on neptunium, and their order, may be quite different, or they may vanish.", "r²SCAN puts the filled 5f levels of neptunium too high and the empty ones too low, so the real gap may be much wider than r²SCAN's, as it was by 1.5 to 2 eV in our tests of three dioxides.", "With spin–orbit coupling a gap in r²SCAN+rVV10 is usually too narrow, so it needn't be nearer the real one than the gap without.", "r²SCAN+rVV10 can choose the wrong magnetic order, or give one to a crystal that really has none."], "caution": "The crystal's structure or ground state is in some doubt; see the notes after the results.", "values": {"refractive_index_at_long_wavelengths": 1.99, "electronic_permittivity": 3.97, "refractive_index_at_589_nm": 2.06, "refractive_index_at_589_nm_by_polarisation": {"at 28° from a": 1.98, "at 24° from c": 2.04, "along b": 2.17}, "birefringence_at_long_wavelengths": 0.13, "birefringence_at_589_nm": 0.19, "abbe_number": 15, "onset_of_direct_absorption_at_1_per_μm_eV": 3.06, "onset_above_band_gap_eV": 0.09, "onset_of_direct_absorption_at_10_per_μm_eV": 3.12, "direct_absorption_at_589_nm_per_μm": 0, "efficiency_of_an_ideal_solar_cell_0.5_μm_thick_by_direct_absorption_percent": 3.8}, "structure": {"cell": {"a": 6.401, "b": 4.271, "c": 6.856, "beta": 94.47}, "sites": [["Ag", "1a", 0, 0, 0], ["Np", "1f", 0, 0.5, 0.5], ["Br", "2m", 0.2674, 0, 0.6677], ["Br", "2n", 0.2493, 0.5, 0.1698]], "relaxed_in": "r²SCAN+rVV10", "starting_structure": "a calculated one from the Alexandria database"}, "ground_state": {"method": "r²SCAN+rVV10", "program": "dft", "energy_above_hull_meV_per_atom": 74, "magnetic_order": "ferromagnetic", "kind_of_order_is_decided_in_this_method": false}, "notes_on_the_results": {"notes": ["Every transition is moved up by 1.24 eV, which makes the least direct gap 3.02 eV, as in HSE06. The band gap in HSE06 is 2.97 eV, and without phonons nothing is absorbed between the two.", "The transition across r²SCAN+rVV10's least direct gap, at the zone-boundary point k = (0, 0.5, 0), is forbidden or nearly so: its Kane energy 2|p|²/m is under 0.01 eV. No transition at that point up to 3.0 eV higher has a mean Kane energy of 1 eV.", "Some polarisation reaches 1 per μm at 3.03 eV, and at 3.32 eV all of them do, a spread of 0.29 eV. The first polarisation lies along b and the last along a, 90° apart.", "Up to 10 eV, the mean ε₂, smoothed by 0.1 eV, has peaks of 1.5 at 3.2 eV, 1.5 at 4.4 eV, 5.1 at 8.1 eV and 5.6 at 9.9 eV.", "The mean indices, the absorption, its onsets and the efficiency are from n and k averaged over the three principal polarisations, whose permittivities are the eigenvalues of the complex tensor. The electronic permittivity is the mean of those eigenvalues in the static limit, and so needn't be the mean index squared.", "Sunlight (AM1.5G) offers 2.1 mA/cm² above the band gap of 2.97 eV, of which a film 500 nm thick on a mirror, with no reflection at its front, absorbs 1.6 by direct transitions. With only the radiative loss of a perfect absorber with that gap, a film's efficiency would be 3.8%.", "A first run for the spectrum, which isn't listed, settled in another electronic state. It was repeated from the ground state's saved density, and its time includes finding that density again. That density is from an SCF without the optical output, with a smearing of 0.05 eV, starting moments of up to 3.74 μB (the ground state's reach 3.74) and the setting mixing: {negative_modes: turned}, algorithm: direct_min. The listed iterations are the optical run's alone. The same happened to the run for the transitions at the least direct gap. In a magnet one shift for all transitions is crude, and those within an ion's own shell, which colour many such crystals, are missing. Local fields would lower the index and the absorption most for light polarised perpendicular to its layers. In our tests on four layered semiconductors, that index less the one within the layers was 0.2 to 0.6 too high, so a large birefringence may be half the real one, and a small one many times too small or of the wrong sign. With Np, spin–orbit coupling could lower the edge by anything from almost nothing to about 1.2 eV, and no value from this spectrum is corrected for that. If p, d or f levels of Np form a band edge, spin–orbit coupling mixes them, which can brighten a weak or forbidden transition, though not one that parity forbids, and can shrink the spread between polarisations. r²SCAN+rVV10 misplaces the f levels of Np, so the transitions from or to them are unreliable.", "The remaining notes are on the crystal's structure and ground state.", "The magnetic order is undecided, since the lowest states are too close to rank with confidence.", "The gap depends on the order: in r²SCAN+rVV10 and on the same k-points, another state, with opposed spins and no net moment, has a gap that is 0.24 eV wider.", "The magnetic order is in doubt, since the runs that ranked the orders may have filled the orbitals differently."]}, "run_times": {"this_property": ["HSE06 single point with band energies, 2 runs (6 atoms, 48 k-points, bands at 6 k-points, spin-polarised): 85 s to 4.1 min each on 16 vCPUs.", "PBEsol+U single point, 2 runs (6 atoms, 18 k-points, spin-polarised): 6 to 63 s each on 4 vCPUs (Intel Xeon).", "PBEsol+U search for the lowest filling of the orbitals (6 atoms, 18 k-points, spin-polarised, light settings): 61 s on 4 vCPUs (Intel Xeon).", "r²SCAN+rVV10 single point with independent-particle optics, 2 runs (6 atoms, 192 k-points, spin-polarised): 97 s (1 k-point for the optics, 25 empty bands) and 3.9 min (46 empty bands, k·p interpolation between the k-points) on 16 vCPUs (Intel Xeon).", "Together these used 3.1 vCPU-hours."]}}